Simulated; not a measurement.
{"formula": "La4PtAl", "space_group": "P2_1/m", "property": "Bader charges", "method": {"name": "r²SCAN, with Bader's analysis of the density", "program": "our DFT code", "known_error": "In our tests on over 100 crystals, our DFT code's and VASP's mean charges of an element differed by 0.01 e in the median, and by about 0.3 e at most, in perchlorates, where our DFT code's match a calculation with all the electrons."}, "notes": ["Sites are numbered by element in the order of the structure's list, and are given only where an element's atoms differ by 0.05 e or more.", "A Bader charge is not an oxidation state: in a salt it's usually smaller, and in an alloy it also counts how the atoms share the space.", "Our own script averages the atoms' charges, and gives any maximum of the density on a bond between two like atoms of a non-metal or metalloid to those atoms.", "Electrons between the atoms, as in an electride, count as an atom's unless the density has a maximum there.", "The values leave out spin–orbit coupling."], "values": {"mean_charges_e": {"La": 0.92, "Pt": -2.08, "Al": -1.61}, "charges_of_unlike_sites_e": {"La1": 1.09, "La2": 0.84, "La3": 0.88}, "mean_basin_volumes_Å3": {"La": 27.0, "Pt": 34.5, "Al": 35.2}}, "structure": {"cell": {"a": 5.546, "b": 7.376, "c": 8.788, "beta": 98.73}, "sites": [["La", "2e", 0.1679, 0.25, 0.0485], ["La", "2e", 0.7843, 0.25, 0.6207], ["La", "4f", 0.3258, 0.5225, 0.734], ["Pt", "2e", 0.6634, 0.25, 0.9399], ["Al", "2e", 0.2337, 0.25, 0.4183]], "relaxed_in": "r²SCAN", "starting_structure": "a calculated one from the Alexandria database"}, "ground_state": {"method": "r²SCAN", "program": "our DFT code", "energy_above_hull_meV_per_atom": 78, "magnetic_order": "none"}, "run_times": {"this_property": ["Our DFT code, r²SCAN single point with Bader charges (12 atoms, 270 k-points): 18 s on 16 vCPUs (AMD EPYC)."]}}